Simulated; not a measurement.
{"formula": "YSnOSe2", "space_group": "P4/nmm", "property": "orbital make-up of the electronic states", "method": {"name": "r²SCAN+rVV10, with Löwdin's projections of the states", "program": "our DFT code", "known_error": "In our tests on 61 crystals, our DFT code and VASP agreed within 0.05 eV on a centre and 1 point on a share nine times in ten, but another choice of orbitals often changes a share by 10 to 60% of itself, and typically moves a centre by 0.1 eV, or by 0.3 for an early metal's d and 0.7 for a metal's p."}, "notes": ["Our DFT code projects the states on free atoms' orbitals, made orthogonal by Löwdin's method, and our own script averages over energy, so counts and shares are approximate.", "A shell's centre is the mean energy of the middle 80% of its filled states, over all its element's atoms, and its marks are the means around their 10% and 90% points. Its count includes its share of the bonds, so a formally empty shell has one too.", "What a shell has below the lowest energy that is counted, as in the 2s bands of N, O and F, is left out, so its count can be short.", "Energies are from the Fermi level, and states are counted down to −12 eV, or −17 for Sn 5s. A shell may have gaps between its marks, so its centre is a mean and needn't be a level. Weight in a distant band can pull a mark far out, and the centre too.", "Densities of states are of both spins, and are converged to about 5%, except beside narrow peaks and in dips. Those at the Fermi level are averaged over about 0.1 eV, so beside a steep edge they take in its tail.", "The rest of the states lies in shells that aren't named, such as most elements' outer s, or in no orbital, as between the atoms. Most metals' empty p shells aren't projected on, so their neighbours' counts and shares take in part of that weight.", "The d shell of Y is wide enough to take in part of the neighbours' states, so its weight in the filled states and at the Fermi level can be too high.", "These states are calculated without spin–orbit coupling, which would split Se 4p and Sn 5p."], "structure": {"origin_choice": 2, "cell": {"a": 3.862, "c": 14.909}, "sites": [["Y", "2c", 0.25, 0.25, 0.0755], ["Sn", "2c", 0.25, 0.25, 0.6495], ["O", "2a", 0.75, 0.25, 0], ["Se", "2c", 0.25, 0.25, 0.3972], ["Se", "2c", 0.25, 0.25, 0.8196]], "relaxed_in": "r²SCAN+rVV10", "starting_structure": "a calculated one from the Alexandria database"}, "values": {"filled_shells": {"Y 4d": {"electrons_per_atom": 1.3, "centre_eV": -3.55, "lower_mark_eV": -4.7, "upper_mark_eV": -1.7}, "Sn 5s": {"electrons_per_atom": 1.5, "centre_eV": -6.95, "lower_mark_eV": -11.8, "upper_mark_eV": -1.4}, "Sn 5p": {"electrons_per_atom": 1.6, "centre_eV": -3.49, "lower_mark_eV": -5.4, "upper_mark_eV": -1.1}, "O 2p": {"electrons_per_atom": 4.9, "centre_eV": -3.34, "lower_mark_eV": -4.6, "upper_mark_eV": -2.0}, "Se 4p": {"electrons_per_atom": 4.5, "centre_eV": -2.68, "lower_mark_eV": -5.7, "upper_mark_eV": -1.0}}, "states_at_the_fermi_level_per_eV_per_atom": 0.12, "mean_states_per_eV_per_atom_in_ranges_from_the_fermi_level": {"−1.5 to 0 eV": 0.35, "−0.3 to 0 eV": 0.12, "0 to 0.3 eV": 0.13, "0 to 1.5 eV": 0.13}, "shares_at_the_fermi_level_percent": {"Se 4p": 44, "Sn 5s": 25, "Sn 5p": 22, "O 2p": 2, "Y 4d": 1, "the rest": 6}, "states_at_the_fermi_level_per_eV_per_atom_of_its_element": {"Y 4d": 0.008, "Sn 5s": 0.15, "Sn 5p": 0.13, "O 2p": 0.009, "Se 4p": 0.13}}, "ground_state": {"method": "r²SCAN+rVV10", "program": "our DFT code", "energy_above_hull_meV_per_atom": 34, "magnetic_order": "none"}, "notes_on_the_results": {"notes": ["Within 1.5 eV of the Fermi level the density of states, per eV and atom and averaged over about 0.1 eV, is highest (0.60) at −1.45 eV. Within 1.5 eV of the Fermi level it is lowest (0.019) at the upper end of that range."]}, "run_times": {"this_property": ["Our DFT code, r²SCAN+rVV10 single point with density of states (10 atoms, 243 k-points, 1,445-point k-mesh for the density of states): 18 s on 16 vCPUs (AMD EPYC)."]}}